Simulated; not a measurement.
{"formula": "NaBeSb", "space_group": "P6_3/mmc", "property": "orbital make-up of the electronic states", "method": {"name": "r²SCAN, with Löwdin's projections of the states", "program": "our DFT code", "known_error": "In our tests on 61 crystals, our DFT code and VASP agreed within 0.05 eV on a centre and 1 point on a share nine times in ten, but another choice of orbitals often changes a share by 10 to 60% of itself, and typically moves a centre by 0.1 eV, or by 0.3 for an early metal's d and 0.7 for a metal's p."}, "notes": ["Our DFT code projects the states on free atoms' orbitals, made orthogonal by Löwdin's method, and our own script averages over energy, so counts and shares are approximate.", "A shell's centre is the mean energy of the middle 80% of its filled states, over all its element's atoms, and its marks are the means around their 10% and 90% points. Its count includes its share of the bonds, so a formally empty shell has one too.", "Energies are from the valence-band top, and states are counted down to −17 eV. A shell may have gaps between its marks, so its centre is a mean and needn't be a level. Weight in a distant band can pull a mark far out, and the centre too.", "The shares of the highest filled and the lowest empty state are means over any states that are degenerate with them. Those within 0.3 eV can differ, since a flatter band nearby can outweigh that state.", "These states are calculated without spin–orbit coupling, which would split Sb 5p.", "The remaining notes are on the crystal's structure and ground state.", "The gap in r²SCAN is typically 20 to 30% too narrow, by our tests.", "With spin–orbit coupling a gap in r²SCAN is usually too narrow, so it needn't be nearer the real one than the gap without."], "caution": "Some of these results are doubtful; see the notes after them.", "values": {"filled_shells": {"Sb 5s": {"electrons_per_atom": 1.3, "centre_eV": -9.19, "lower_mark_eV": -9.9, "upper_mark_eV": -7.1}, "Sb 5p": {"electrons_per_atom": 3.8, "centre_eV": -2.18, "lower_mark_eV": -4.4, "upper_mark_eV": -0.7}}, "shares_within_0.3_eV_of_the_valence_band_top_percent": {"Sb 5p": 67, "the rest": 33}, "shares_within_0.3_eV_of_the_conduction_band_bottom_percent": {"Sb 5p": 3, "the rest": 97}, "shares_of_the_highest_filled_state_percent": {"Sb 5p": 69, "the rest": 31}, "shares_of_the_lowest_empty_state_percent": {"Sb 5s": 1, "the rest": 99}}, "structure": {"cell": {"a": 4.153, "c": 9.283}, "sites": [["Na", "2a", 0, 0, 0], ["Be", "2c", "1/3", "2/3", 0.25], ["Sb", "2d", "1/3", "2/3", 0.75]], "relaxed_in": "r²SCAN", "starting_structure": "a measured one from the Crystallography Open Database"}, "ground_state": {"method": "r²SCAN", "program": "our DFT code", "energy_above_hull_meV_per_atom": 3, "magnetic_order": "none"}, "notes_on_the_results": {"notes": ["The rest of the states lies in shells that aren't named, such as most elements' outer s, or in no orbital, as between the atoms. At the conduction-band bottom it is so large that the named shells are a poor description. Most metals' empty p shells aren't projected on, so their neighbours' counts and shares take in part of that weight.", "The remaining notes are on the crystal's structure and ground state.", "Only estimates put some other structures of this formula higher, so one may still be lower. They rest partly on a stored DFT result in VASP's r²SCAN+D3, shifted by a fit to the scale of our DFT code's r²SCAN, and partly on a structure that a learned potential relaxed, and DFT didn't."]}, "run_times": {"this_property": ["Our DFT code, r²SCAN single point with density of states (6 atoms, 147 k-points, 1,536-point k-mesh for the density of states): 13 s on 4 vCPUs (AMD EPYC)."]}}